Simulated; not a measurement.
{"formula": "SrCu2Zn5", "space_group": "Immm", "property": "Bader charges", "method": {"name": "r²SCAN, with Bader's analysis of the density", "program": "our DFT code", "known_error": "In our tests on over 100 crystals, our DFT code's and VASP's mean charges of an element differed by 0.01 e in the median, and by about 0.3 e at most, in perchlorates, where our DFT code's match a calculation with all the electrons."}, "notes": ["Sites are numbered by element in the order of the structure's list, and are given only where an element's atoms differ by 0.05 e or more.", "A Bader charge is not an oxidation state: in a salt it's usually smaller, and in an alloy it also counts how the atoms share the space.", "Our own script averages the atoms' charges, and gives any maximum of the density on a bond between two like atoms of a non-metal or metalloid to those atoms.", "Electrons between the atoms, as in an electride, count as an atom's unless the density has a maximum there."], "structure": {"cell": {"a": 4.016, "b": 7.134, "c": 9.644}, "sites": [["Sr", "2a", 0, 0, 0], ["Cu", "4j", 0.5, 0, 0.2541], ["Zn", "2d", 0.5, 0, 0.5], ["Zn", "8l", 0, 0.1824, 0.3445]], "relaxed_in": "r²SCAN", "starting_structure": "a calculated one from the Alexandria database"}, "values": {"mean_charges_e": {"Sr": 1.36, "Cu": -0.53, "Zn": -0.06}, "charges_of_unlike_sites_e": {"Zn1": -0.01, "Zn2": -0.07}, "mean_basin_volumes_Å3": {"Sr": 18.9, "Cu": 16.6, "Zn": 17.2}}, "ground_state": {"method": "r²SCAN", "program": "our DFT code", "energy_above_hull_meV_per_atom": 77, "magnetic_order": "none"}, "run_times": {"this_property": ["Our DFT code, r²SCAN single point with Bader charges (8 atoms, 640 k-points): 30 s on 4 vCPUs (AMD EPYC)."]}}